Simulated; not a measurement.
{"formula": "Ca4YO(BO3)3", "space_group": "Cm", "property": "Seebeck coefficient against doping and temperature", "of": {"carriers": "holes"}, "method": {"name": "Boltzmann equation at a constant relaxation time, on HSE06's bands with spin–orbit coupling, as our own script fitted them to its levels and r²SCAN's", "program": "The DFT code and BoltzTraP2 26.3.1", "known_error": "In our only tests with gaps over 1 eV in r²SCAN, on three oxides and TiCoSb, whose gaps reach 2.2 eV, it fell short of all 14 measured coefficients, typically by a third."}, "notes": ["BoltzTraP2 interpolated the bands from 128 k-points that symmetry leaves distinct, and misses further points near the edges by about 1 meV.", "Each mass is that of one parabolic band with as many holes and the same conductivity or Seebeck coefficient.", "The values without an axis are for grains of all orientations side by side. In so low a symmetry the axes are the conductivity's principal ones, which are found anew at each doping and temperature.", "While one sign of carrier conducts, the coefficient depends on how the relaxation time changes with energy, and not on its length. The second set of values has scattering in proportion to the density of states, which in doped crystals missed measurements by more, nearly always falling short, and sometimes had the wrong sign.", "The highest power factor is sought among the dopings of 10¹⁷ to 10²¹ per cm³ that give the coefficient the carriers' own sign, and leave the Fermi level within 0.5 eV of the gap.", "Doping only moves the Fermi level in the static crystal's bands, which is crude at 10²¹ per cm³. Phonon drag and polarons are left out, and whether the crystal can be so doped or so heated isn't calculated.", "The remaining notes are on the crystal's structure and ground state.", "The gap in r²SCAN is typically 20 to 30% too narrow, by our tests."], "structure": {"cell": {"a": 8.056, "b": 15.989, "c": 3.524, "beta": 101.22}, "sites": [["Ca", "4b", 0, 0.1121, 0], ["Ca", "4b", 0.1206, 0.317, 0.326], ["Y", "2a", 0.3615, 0, 0.6756], ["B", "2a", 0.7316, 0, 0.3722], ["B", "4b", 0.3081, 0.194, 0.7538], ["O", "2a", 0.1898, 0, 0.0958], ["O", "2a", 0.557, 0, 0.2762], ["O", "4b", 0.1494, 0.1729, 0.5569], ["O", "4b", 0.3179, 0.4254, 0.4201], ["O", "4b", 0.3297, 0.2684, 0.9514], ["O", "4b", 0.4442, 0.1411, 0.7492]], "relaxed_in": "r²SCAN", "starting_structure": "a calculated one from the Materials Project"}, "values": {"net_doping_per_cm3": [1e+18, 1e+19, 1e+20, 1e+21], "seebeck_coefficient_microvolt_per_K": {"300 K": [662, 465, 272, 106], "600 K": [744, 545, 348, 154], "900 K": [782, 583, 385, 187]}, "seebeck_coefficient_with_scattering_by_density_of_states_microvolt_per_K": {"300 K": [589, 392, 199, 39], "600 K": [683, 485, 288, 98], "900 K": [735, 536, 338, 142]}, "seebeck_coefficient_by_axis_microvolt_per_K": {"best conducting": {"300 K": [663, 465, 272, 109], "600 K": [744, 545, 348, 153], "900 K": [777, 578, 380, 181]}, "second": {"300 K": [665, 467, 273, 104], "600 K": [743, 545, 347, 152], "900 K": [783, 584, 386, 189]}, "third": {"300 K": [643, 446, 252, 101], "600 K": [747, 549, 352, 167], "900 K": [808, 610, 413, 222]}}, "conductivity_over_relaxation_time_1e18_per_ohm_m_s": {"300 K": [0.0086, 0.086, 0.84, 6.7], "600 K": [0.0051, 0.051, 0.5, 4.2], "900 K": [0.0033, 0.033, 0.32, 2.8]}, "conductivity_over_relaxation_time_by_axis_1e18_per_ohm_m_s": {"best conducting": {"300 K": [0.013, 0.13, 1.3, 10], "600 K": [0.008, 0.08, 0.79, 6.5], "900 K": [0.005, 0.05, 0.5, 4.3]}, "second": {"300 K": [0.011, 0.11, 1.0, 8.4], "600 K": [0.0064, 0.064, 0.62, 5.2], "900 K": [0.004, 0.04, 0.4, 3.5]}, "third": {"300 K": [0.0019, 0.018, 0.17, 1.2], "600 K": [0.001, 0.01, 0.099, 0.81], "900 K": [0.00069, 0.0069, 0.068, 0.61]}}, "fermi_level_below_the_valence_band_top_eV": {"300 K": [-0.14, -0.08, -0.01, 0.07], "600 K": [-0.34, -0.22, -0.1, 0.03], "900 K": [-0.58, -0.4, -0.22, -0.03]}, "conductivity_mass_in_electron_masses": {"300 K": [3.3, 3.3, 3.4, 4.2], "600 K": [5.5, 5.5, 5.6, 6.8], "900 K": [8.7, 8.7, 8.8, 10]}, "seebeck_mass_in_electron_masses": {"300 K": [3.7, 3.7, 3.8, 3.9], "600 K": [3.5, 3.5, 3.4, 3.2], "900 K": [3.1, 3.1, 3.1, 2.9]}, "highest_power_factor_over_relaxation_time_1e10_W_per_m_K2_s": {"300 K": 8.6, "600 K": 10, "900 K": 9.8}, "doping_at_that_power_factor_per_cm3": {"300 K": 5e+20, "600 K": 6e+20, "900 K": 9e+20}, "seebeck_coefficient_at_that_power_factor_microvolt_per_K": {"300 K": 154, "600 K": 192, "900 K": 197}, "gap_of_these_bands_eV": 6.25}, "ground_state": {"method": "r²SCAN", "program": "dft", "energy_above_hull_meV_per_atom": 2, "magnetic_order": "none"}, "notes_on_the_results": {"notes": ["The bands are r²SCAN's, corrected by a fit to HSE06's own levels at 39 k-points. Near the edges the fit misses a point that is left out of it by about 4 meV, on average.", "The bands have a gap of 6.25 eV, against a gap of 5.14 eV in r²SCAN with spin–orbit coupling.", "Within 0.3 eV of their top, the valence bands have maxima at Γ (one valley), at a point near k = (0.1, 1, −0.31) (2 valleys, in one spin–orbit branch, 0.25 eV lower) and at a point near k = (0.32, 0.98, −0.18) (2 valleys, 0.25 eV lower). Here k is in the reciprocal axes of the conventional cell. Valleys with a barrier of under 15 meV between them count as one. Where the coupling parts the spins, a valley that is named for a point may lie beside it."]}, "run_times": {"this_property": ["r²SCAN+SOC single point with band energies, 5 runs (18 atoms, 48 k-points): from 19 s (bands at 9 k-points) to 71 s (bands at 93 k-points) on 16 vCPUs (AMD EPYC), summing to 2.9 min.", "Gaussian-process model of a hybrid's correction to the bands, 3 runs: 1 to 2 s each on 4 vCPUs (AMD EPYC), summing to 5 s.", "HSE06+SOC single point with band energies, 2 runs (18 atoms, 20 k-points, light settings): 1.7 min (bands at 12 k-points) and 3.0 min (bands at 18 k-points) on 16 vCPUs (AMD EPYC).", "BoltzTraP2, band interpolation and Boltzmann transport (18 atoms, 24 bands, 128 irreducible k-points): 9 s on 4 vCPUs (AMD EPYC).", "BoltzTraP2, band interpolation and search for valleys (18 atoms, 24 bands, 128 irreducible k-points): 3 s on 4 vCPUs (AMD EPYC).", "Together these used 2.0 vCPU-hours."]}}